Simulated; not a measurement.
{"formula": "CaCoN", "space_group": "P4_2/mmc", "property": "lattice thermal conductivity", "of": {"temperature_K": 600}, "method": {"name": "the phonons' Boltzmann equation with three-phonon, four-phonon and isotope scattering but none by spins, and wave-like tunnelling between branches, on forces from r²SCAN", "program": "The DFT code, phono3py 4.13 and FourPhonon 1.3, with our own scripts for the force constants", "known_error": "In our test of r²SCAN near 300 K on 44 crystals that are bonded in three dimensions, it lay typically 13% above single crystals' measured values and 50% above polycrystals', and one in ten was off by a factor of 2. None of those was a metal or a magnet, or held hydrogen."}, "notes": ["The conductivity is a mean over directions, for the perfect lattice as it is at 0 K, whether or not that survives to this temperature.", "The force constants were fitted to the forces in 54 randomly displaced supercells, without the long-range forces of Born charges, for which the crystal's gap in r²SCAN is too narrow.", "The forces are those of the antiferromagnetic state that was calculated, at 0 K. Heat that the spins carry is left out, and so is their scattering of phonons. That scattering would lower the lattice's part, above all where the spins are disordered. In our test at 300 K, MnF₂, MnO and MnTe, and NiO and Fe₂O₃ with a U, came out at 0.7 to 1.4 times their measured conductivities, but Cr₂O₃ at 3.4 times.", "The strongest bonds set the cubic forces' share, which says little of a loosely held atom.", "The carriers' medians are weighted by the heat that each mode carries, and that of the free path needn't be the product of the other two. These medians follow whichever modes still carry the heat, so more scattering can raise them.", "The carriers' speed along a direction is only its part that way, and the figures that name no direction are of the mean.", "Branches are counted from the lowest at each wavevector.", "The phonons' mesh has 2,601 wavevectors, and a listed mode's share of the heat is that of all its equivalent wavevectors together. The modes nearest Γ also stand for the longer waves that the mesh misses, so their shares, and those of the lowest frequencies, depend on the mesh.", "Tunnelling between branches is in the conductivity, and is left out of the shares of the heat and of the medians.", "The crystal is taken as perfectly ordered, and any mixing of its elements on one kind of site, as in a solid solution, would usually lower the conductivity, and greatly if their masses differ widely.", "The heat capacity and the diffusivity too are the vibrations' alone.", "Wavevectors q are in the reciprocal axes of the conventional cell.", "The remaining notes are on the crystal's structure and ground state.", "r²SCAN can choose the wrong magnetic order, or give one to a crystal that really has none."], "caution": "Some of these results are doubtful; see the notes after them.", "values": {"conductivity_W_per_m_K": 10, "conductivity_by_axis_W_per_m_K": {"a": 14, "b": 14, "c": 3.5}, "isotopically_pure_conductivity_W_per_m_K": 11, "conductivity_in_100_nm_grains_W_per_m_K": 8.6, "conductivity_by_axis_within_one_100_nm_grain_W_per_m_K": {"a": 12, "b": 12, "c": 2.6}, "frequency_below_which_heat_is_carried_in_100_nm_grains_cm-1": {"50%": 154, "90%": 321}, "percent_of_heat_by_the_lowest_three_branches_in_100_nm_grains": 41, "lattice_thermal_diffusivity_mm2_per_s": 4.0, "isochoric_heat_capacity_MJ_per_m3_K": 2.62, "heat_carriers": {"median_free_path_nm": 11, "median_speed_km_per_s": 3.8, "median_lifetime_ps": 3.1, "percent_of_heat_capacity_that_carries_half_the_heat": 6.0}, "heat_carriers_along_the_best_direction": {"median_speed_km_per_s": 3.4, "median_lifetime_ps": 2.9, "percent_of_heat_capacity_that_carries_half_the_heat": 3.0}, "heat_carriers_along_the_worst_direction": {"median_speed_km_per_s": 2.0, "median_lifetime_ps": 8.0, "percent_of_heat_capacity_that_carries_half_the_heat": 0.52}, "frequency_below_which_heat_is_carried_cm-1": {"50%": 134, "90%": 318}, "percent_of_heat_by_frequency_cm-1": {"0 to 50": 14, "50 to 100": 21, "100 to 150": 20, "150 to 200": 16, "200 to 250": 9, "250 to 300": 7, "300 to 350": 6, "350 to 400": 5, "over 400": 2}, "percent_of_heat_by_branch": {"1": 14, "2": 15, "3": 19, "4": 8, "5": 9, "6": 5, "7 to 18": 29}, "modes_that_carry_the_most_heat": [{"branch": 3, "at": "q = (1/17, 0, 0)", "equivalent_wavevectors": 4, "frequency_cm-1": 42, "speed_km_per_s": 7.0, "lifetime_ps": 30, "percent_of_heat": 2.0}, {"branch": 3, "at": "q = (1/17, 0, 1/9)", "equivalent_wavevectors": 8, "frequency_cm-1": 48, "speed_km_per_s": 6.3, "lifetime_ps": 17, "percent_of_heat": 1.6}, {"branch": 1, "at": "q = (1/17, 0, 0)", "equivalent_wavevectors": 4, "frequency_cm-1": 17, "speed_km_per_s": 3.0, "lifetime_ps": 120, "percent_of_heat": 1.5}, {"branch": 3, "at": "q = (1/17, 1/17, 0)", "equivalent_wavevectors": 4, "frequency_cm-1": 51, "speed_km_per_s": 6.1, "lifetime_ps": 28, "percent_of_heat": 1.2}, {"branch": 3, "at": "q = (0, 0, 1/9)", "equivalent_wavevectors": 2, "frequency_cm-1": 31, "speed_km_per_s": 5.8, "lifetime_ps": 49, "percent_of_heat": 1.1}, {"branch": 3, "at": "q = (1/17, 1/17, 1/9)", "equivalent_wavevectors": 8, "frequency_cm-1": 57, "speed_km_per_s": 5.8, "lifetime_ps": 15, "percent_of_heat": 1.0}, {"branch": 2, "at": "q = (1/17, 0, 1/9)", "equivalent_wavevectors": 8, "frequency_cm-1": 30, "speed_km_per_s": 3.8, "lifetime_ps": 31, "percent_of_heat": 1.0}, {"branch": 2, "at": "q = (2/17, 1/17, 1/9)", "equivalent_wavevectors": 16, "frequency_cm-1": 54, "speed_km_per_s": 4.5, "lifetime_ps": 13, "percent_of_heat": 0.9}], "heat_capacity_weighted_anharmonic_linewidth_percent_of_frequency": 2.4, "cubic_forces_at_classical_thermal_displacements_percent_of_harmonic": 23, "four_phonon_percent_of_heat_carrying_phonons_scattering": 12, "tunnelling_percent_of_conductivity": 4}, "structure": {"cell": {"a": 3.553, "c": 7.074}, "sites": [["Ca", "2e", 0, 0, 0.25], ["Co", "2b", 0.5, 0.5, 0], ["N", "2c", 0, 0.5, 0]], "relaxed_in": "r²SCAN", "starting_structure": "a calculated one, made by putting other elements into a structure from the Materials Project or the Crystallography Open Database and relaxing it with the learned potential PET-OMat"}, "ground_state": {"method": "r²SCAN", "program": "dft", "energy_above_hull_meV_per_atom": 0, "magnetic_order": "antiferromagnetic"}, "notes_on_the_results": {"notes": ["The conductivity would be 17% higher without four-phonon scattering, and 4% lower in the relaxation-time approximation.", "Our own correction for the longest sound waves, which phono3py's mesh samples poorly, gives 5% of the conductivity.", "The grains' walls are taken to scatter every phonon. The conductivity in grains includes 0.43 W/(m K) of tunnelling, which was calculated again with the walls' scattering added to the modes' widths. The values by axis within one grain include tunnelling.", "Tunnelling isn't calculated again for the mean values without four-phonon scattering and with one isotope of each element, but is held at 0.43 W/(m K).", "By the fitted force constants, the lowest optical mode at Γ is 123 cm⁻¹, moving the atoms mostly perpendicular to c, with 78% of its kinetic energy on Co and 16% on N; and the lowest mode of the waves that double the cell, at Z, is 61 cm⁻¹, moving the atoms mostly perpendicular to c, with 45% of its kinetic energy on Co, 44% on Ca and 11% on N. A mode can be low because its atoms are heavy, so these shares needn't show which atom is held most loosely.", "The fitted force constants give no imaginary phonon.", "Its harmonic spectrum, by frozen waves, isn't settled, since shifts of the atoms by about 0.003 Å changed the energy or the moments by more than harmonic forces allow. So its stability isn't known, and the same may have spoilt the numbers here.", "The remaining notes are on the crystal's structure and ground state.", "Calculated moments can open a gap as narrow as this crystal's in one that is really a metal, as r²SCAN's do in TaSe₂, though a real gap may also be wider."]}, "run_times": {"this_property": ["Drawing of randomly displaced supercells: 1 s on 4 vCPUs (Intel Xeon).", "r²SCAN single point, 58 runs (spin-polarised): from 87 s (36 atoms, 36 k-points) to 16 min (60 atoms, 48 k-points) on 16 vCPUs (AMD EPYC), summing to 4.7 h.", "phono3py and FourPhonon, phonon Boltzmann transport with three-phonon scattering and randomly sampled four-phonon processes, after a fit of force constants to given forces (6 atoms, 2,601 three-phonon q-points): 3.4 min on 16 vCPUs (AMD EPYC).", "Together these used 76 vCPU-hours."]}}